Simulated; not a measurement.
{"formula": "TlYMgCl6", "space_group": "P-31c", "property": "effective masses", "method": {"name": "r²SCAN+rVV10 without spin–orbit coupling or phonons, as the bare bands' conductivity masses, averaged over each edge's carriers at 300 K", "program": "The DFT code and BoltzTraP2 26.3.1"}, "notes": ["A carrier's mass is the harmonic mean over directions.", "The distance to the next band is the least at one k-point, among the states within 0.1 eV of the edge.", "Spin–orbit coupling on its heavy atoms can change the masses markedly.", "Coordinates of k are in the reciprocal axes of the conventional cell.", "The remaining notes are on the crystal's structure and ground state.", "The gap of a halide in r²SCAN+rVV10 is typically 25 to 35% too narrow, by our tests.", "With spin–orbit coupling a gap in r²SCAN+rVV10 is usually too narrow, so it needn't be nearer the real one than the gap without."], "caution": "Some of these results are doubtful; see the notes after them.", "structure": {"cell": {"a": 6.721, "c": 13.456}, "sites": [["Tl", "2b", 0, 0, 0], ["Y", "2c", "1/3", "2/3", 0.25], ["Mg", "2d", "2/3", "1/3", 0.25], ["Cl", "12i", 0.0146, 0.3828, 0.6408]], "relaxed_in": "r²SCAN+rVV10", "starting_structure": "a calculated one from the Alexandria database"}, "values": {"electron_mass_mₑ": 3.1, "electron_masses_by_direction_mₑ": {"in the ab plane": 3.0, "along c": 3.3}, "electron_density_of_states_mass_mₑ": 6.1, "effective_density_of_conduction_states_at_300_K_per_cm3": 3.8e+20, "conduction_bottom_at": "Γ", "distance_to_the_next_conduction_band_eV": 0.0, "hole_mass_mₑ": 0.96, "hole_masses_by_direction_mₑ": {"in the ab plane": 1.2, "along c": 0.71}, "hole_density_of_states_mass_mₑ": 0.93, "effective_density_of_valence_states_at_300_K_per_cm3": 2.3e+19, "valence_top_at": "Γ", "distance_to_the_next_valence_band_eV": 0.48}, "ground_state": {"method": "r²SCAN+rVV10", "program": "dft", "energy_above_hull_meV_per_atom": 34, "magnetic_order": "none"}, "notes_on_the_results": {"notes": ["With spin–orbit coupling the conduction bottom is at a point near k = (0.33, 0.33, 0.25), so the electrons' masses may differ from these."], "on_the_method": {"known_error": "We have no test on bands as narrow as its electrons', whose masses depend strongly on the functional, and whose real carriers often hop as small polarons."}}, "run_times": {"this_property": ["r²SCAN+rVV10 single point with band energies, 6 runs (18 atoms, 32 k-points): from 10 s (bands at 17 k-points) to 42 s (bands at 320 k-points) on 16 vCPUs, summing to 2.3 min.", "BoltzTraP2, band interpolation and Boltzmann transport (18 atoms, 8 bands, 376 irreducible k-points): 13 s on 4 vCPUs (AMD EPYC).", "Together these used 38 vCPU-minutes."]}}